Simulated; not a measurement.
{"formula": "Mn2FeAl3", "space_group": "P4/mmm", "property": "optical response and colour of a metal", "method": {"name": "r²SCAN", "program": "dft", "known_error": "In our tests on 21 metals, its reflectance near 633 nm missed the measured one by 4 percentage points in the median, but by 19 to 28 in copper, TiN and AuAl₂, and in an earlier test by 38 in VN."}, "notes": ["The spectrum is that of independent particles, without local fields or spin–orbit coupling. The free electrons' damping isn't calculated, but taken as 0.1 eV. The transitions between bands are smeared by 0.1 eV, and their lifetimes, which would smooth peaks and dips, are left out.", "A reflectance is a flat surface's at normal incidence, and the colour is that of its mirror reflection in daylight. They and ε are means over polarisations. The film is free-standing and has that mean ε, and the sunlight is AM1.5G. The sphere is far smaller than the wavelength, and a value for a range is a mean over photon energy.", "These are the figures of the magnetic order that is given, and can change much with that order. The plasma energy and colour can be far off if the moments are false.", "The lowest plasmon is taken as the first energy at which ε₁ rises through zero with an ε₂ under 2, or under 5 if that zero is sharp. The strongest peak of energy loss can lie far higher. Over 8 eV ε₁ often grazes zero, so the plasmon can be many eV wide, and another zero could have counted. Its energy hasn't been tested against measurement.", "The remaining notes are on the crystal's structure and ground state.", "r²SCAN puts the magnetic metals Cr, Fe and Co too low in energy beside many of their compounds, so one that has been made can seem unstable, most of all where that element is among its competing phases.", "r²SCAN can give a metal moments that are too large, or that the real one lacks, and can choose the wrong order."], "structure": {"cell": {"a": 2.717, "c": 10.779}, "sites": [["Mn", "2g", 0, 0, 0.3319], ["Fe", "1a", 0, 0, 0], ["Al", "1d", 0.5, 0.5, 0.5], ["Al", "2h", 0.5, 0.5, 0.1657]], "relaxed_in": "r²SCAN", "starting_structure": "a calculated one from the Alexandria database"}, "values": {"unscreened_plasma_energy_of_free_electrons_eV": 3.8, "polarisation_of_plasmon_and_onset": "none, as they are those of the mean ε", "lowest_plasmon_eV": 18.05, "interband_onset_eV": null, "reflectance_percent": {"450 nm": 48, "550 nm": 54, "633 nm": 56, "650 nm": 56}, "permittivity_at_633_nm": {"ε1": -1.6, "ε2": 22}, "interband_ε2": {"0.5 eV": 49, "0.75 eV": 44, "1 eV": 41, "1.25 eV": 28, "1.5 eV": 25, "2 eV": 21, "3 eV": 10, "5 eV": 10}, "plasmonic_quality_−ε1/ε2_at_633_nm": 0.08, "colour_CIELAB": {"L*": 79, "a*": 0, "b*": 6, "C*": 6}, "sunlight_absorbed_by_an_opaque_piece_percent": 43, "daylight_through_a_10_nm_film_percent": 25, "width_of_hyperbolic_range_eV": 0.0, "absorption_of_a_small_sphere_in_water_um2_per_um3": {"400 to 700 nm": 18, "700 to 1350 nm": 5.0}, "mean_interband_ε2_from_800_to_2500_nm": 37}, "ground_state": {"method": "r²SCAN", "program": "dft", "energy_above_hull_meV_per_atom": 17, "magnetic_order": "ferrimagnetic"}, "notes_on_the_results": {"notes": ["The mean ε₁ first rises through zero at 3.00 eV, but with an ε₂ of 10 that is too damped to count as a plasmon. The lowest zero that is sharp, or has little loss, is the plasmon at 18.05 eV.", "The mean ε₂ of the transitions between bands is already over 1 at 0.3 eV, the lowest energy that is looked at, so no onset is given. A clear window, in which it stays under 1 just above the plasmon, is looked for only where the plasmon lies under 5 eV.", "The absorption of a small sphere of it in water has no strong, clear peak between 0.5 and 5 eV, but rises to 43 μm² per μm³ by 5 eV. The sphere's plasmon needs ε₁ near −3.5 and a small ε₂.", "From 4.66 eV to 5.80 eV, ε₁ is negative for one polarisation and positive for another, and that is the widest of several such stretches. But to count as hyperbolic it has to be larger in size than ε₂ in both, and no such range is 0.05 eV wide. Within that stretch it comes nearest at 5.04 eV, where ε is 2.4 + 9.6i across c and −3.7 + 11i along c."]}, "run_times": {"this_property": ["r²SCAN single point with independent-particle optics (6 atoms, 1,176 k-points, 41 empty bands, spin-polarised): 15 min on 4 vCPUs (AMD EPYC)."]}}